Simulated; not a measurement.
{"what": "The passage of one Ne atom from the gas through monolayer 1H-MoS₂ with two neighbouring S vacancies in the upper face.", "series": ["Gases through monolayer 1H-MoS₂ with two neighbouring S vacancies in the upper face (the gas changes)", "Ne through openings in monolayer 1H-MoS₂ (the opening changes)"], "method": "Plane-wave PAW DFT in VASP 6.6.1, with Gaussian smearing of 0.01 eV, and a correction of the energy for the cell's dipole. Structures, and every value that names no other method, are from r²SCAN+rVV10 on Γ alone, at its own lattice constant. Structures, paths and vibrations are on quicker settings (450 eV, coarser grids and softer datasets), and the values under energies are single points at 500 eV. At each minimum and top the next lower total moment was tried too. So was the next higher, if the free guest and the empty sheet have that much, if moments were opposed, or if the gap for turning a spin was under 1.2 eV. Where a low-lying state had two or more unpaired electrons on separate atoms, one start with those opposed was tried as well. The values of HSE06+D3(BJ), rev-vdW-DF2, RPBE+D3(0) are single points at those structures, from r²SCAN+rVV10's lowest spin state and any of another total within 0.4 eV, and not their own minima or saddles. D3 is added by the library dftd3, with no three-body term. Each value under energies includes the change that r²SCAN+rVV10 gave on a shifted 2×2 k-mesh. The periodic cell is neutral, with one guest, and the sheet free-standing, with no substrate or field. Spin is collinear, with no spin–orbit coupling. Energies are static, with no zero-point or thermal terms, except where they say so.", "search": "The learned potential PET-MAD-S 1.6 proposed the structures. It relaxed the gas from 36 random places and turns within the sheet, each at a fixed height and within 1.9 Å of the defect's middle, and from ten above it. From 6 of the lowest of those in which the gas and the sheet stayed whole, it pulled the gas out to both sides, which gave 6 whole ways through. r²SCAN+rVV10 followed the lowest 2 unlike ones from end to end, by our own optimiser: each image was relaxed across the path, with a spring to its proposed place, and the saddles of any highest humps were then converged with no spring. A saddle's order was tested only in the gas's own vibrations. Minima were relaxed in r²SCAN+rVV10 with every atom free and the cell fixed. No way was tried on which the gas comes out in pieces or changes atoms with the sheet, and reactions weren't searched for, so a lower route or minimum may exist.", "lab_check": "This kind missed four of its five marks against measurements, in r²SCAN+rVV10, one of them only for want of two rates. The barriers out of bilayer silica's cage for Ar, Kr and Xe are 1% under, 11% over and 22% over those that we infer from release temperatures on Ru (Zhong et al., Adv. Funct. Mater. 29, 1806583), so their rise from Ar to Xe is 57% too steep. Ten wells on graphene are 19% deeper in all than values scaled from graphite's, and neon's twice as deep. Three wells' heights are within 4%. Of twelve measured limits on rates through perfect sheets, ten are met, and for two we have no rate. We found no measured barrier for a known vacancy, boundary or hole, so those are unchecked.", "known_errors": "The search can miss a lower path or minimum. Eight random cases were searched again, harder and from another seed: seven gave the same within 2 meV, and one a top 16% higher. In cells 1.8 times as large, three cases on graphene and h-BN had tops and wells within 7%. The other functionals are at the main one's lattice constant, so part of their spread is strain. In graphene and h-BN, RPBE gains about 0.8 eV for each Å by which the sheet's bonds lengthen in all, which can be most of a low barrier, and rev-vdW-DF2 a third of that. On the chalcogenides that turns the relaxations' noise into up to 0.01 eV, or all of helium's well. ", "definitions": "Energies count from the free, relaxed gas and the empty sheet, unless they say otherwise. The path runs from above the sheet to below it. A height is that of the gas's centre of mass over the sheet's middle plane, as that lies about the opening. A well is a minimum in which the gas is whole, and none of its atoms lies within 1.2 times their covalent radii's sum of one of the sheet's. A minimum that fails that test counts as bonded, but for a noble gas's. The energy that is simply called the well's is that of the lowest before the path's first hump, or where the faces are alike, of any deeper one after its last, whose mirror image would come first. One within the opening is any between the first and last humps, and can lie outside the sheet. The contacts are the shortest, and the tightest for the atoms' covalent radii, and needn't be whole shells. An element's widening is the mean move, away from the gas and within the sheet's plane, of its atom that is nearest to the gas and any up to 0.3 Å further.", "empty_sheet": {"cell": "Mo27S52", "lattice_constant_A": 3.176, "faces_are_alike": false, "widest_straight_channel_radius_to_the_nuclei_A": 1.65, "cell_moment_muB": 0, "gap_between_the_cells_levels_at_Γ_eV": {"r²SCAN+rVV10": 1.05, "HSE06+D3(BJ)": 1.47}, "about": "It was relaxed from the lowest form that an earlier search, in our DFT code, had found from starts near the plain cut. One whose atoms have hopped to other sites could be lower.", "largest_move_as_the_opening_relaxed_A": 0.29}, "free_gas": {"moment_muB": 0}, "energies": {"top_over_the_free_gas_eV": {"r²SCAN+rVV10": 7.32, "HSE06+D3(BJ)": 7.31, "rev-vdW-DF2": 7.22, "RPBE+D3(0)": 7.5}, "well_over_the_free_gas_eV": {"r²SCAN+rVV10": -0.083, "HSE06+D3(BJ)": -0.059, "rev-vdW-DF2": -0.047, "RPBE+D3(0)": -0.048}, "top_over_the_well_eV": {"r²SCAN+rVV10": 7.4, "HSE06+D3(BJ)": 7.37, "rev-vdW-DF2": 7.27, "RPBE+D3(0)": 7.55}}, "agreement": {"top_over_the_free_gas": "The 4 functionals span 0.28 eV (4% of r²SCAN+rVV10's value), and agree on the sign.", "well_over_the_free_gas": "The 4 functionals span 0.036 eV (43% of r²SCAN+rVV10's value), and agree on the sign."}, "the_gas's_vibrations_per_cm": {"about": "Harmonic, with the sheet held still, and negative where imaginary. Those under about 100 are within the noise.", "at_the_top": [241, 436], "along_the_path": -141}, "what_zero_point_energy_would_add_to_the_top_eV": 0.042, "rates": {"about": "Passages a second through one opening, from the gas at 1 bar, by harmonic transition-state theory with no tunnelling: the prefactor times exp(−top/kT). The prefactor has the ideal gas's free energy, and its vibrations and zero-point energy, free and at the top, with the sheet held still and soft or imaginary modes taken as at least 50 cm⁻¹. It counts one saddle, however many alike there are, and assumes that the opening is empty, so it's rough, by a factor of ten or more. A method whose rate would exceed that at which the gas arrives at the channel is left out.", "at_25_C": {"the_gas's_entropy_J_per_mol_K": 146, "log10_of_arrivals_per_s": 8.5, "log10_of_the_prefactor_per_s": 5.7, "log10_of_the_rate_per_s": {"r²SCAN+rVV10": -118.0, "HSE06+D3(BJ)": -117.8, "rev-vdW-DF2": -116.3, "RPBE+D3(0)": -121.0}, "spread_in_decades": 4.7}, "at_400_C": {"the_gas's_entropy_J_per_mol_K": 163, "log10_of_arrivals_per_s": 8.3, "log10_of_the_prefactor_per_s": 6.0, "log10_of_the_rate_per_s": {"r²SCAN+rVV10": -48.8, "HSE06+D3(BJ)": -48.7, "rev-vdW-DF2": -48.1, "RPBE+D3(0)": -50.1}, "spread_in_decades": 2.1}}, "well_before_the_top": {"height_A": 3.62, "from_the_axis_A": 1.7, "closest_contacts_A": ["Ne to Mo 3.95", "Ne to Mo 4.03", "Ne to S 3.57", "Ne to S 3.58", "Ne to S 3.59", "Ne to S 3.60"], "bader_charge_e": -0.02, "largest_move_of_a_sheet_atom_A": 0.0, "cell_moment_muB": 0, "gap_between_the_cells_levels_at_Γ_eV": {"r²SCAN+rVV10": 1.04, "HSE06+D3(BJ)": 1.47}}, "top_of_the_path": {"height_A": -1.24, "from_the_axis_A": 0.67, "closest_contacts_A": ["Ne to S 2.36", "Ne to Mo 2.44", "Ne to Mo 2.81"], "bader_charge_e": -0.1, "widening_A": {"S": 0.5, "Mo": 1.07}, "largest_move_of_a_sheet_atom_A": 1.2, "sheet_bonds_opened": ["Mo–S from 2.36 to 4.70 Å"], "sheet_bonds_made": ["Mo–S from 4.00 to 2.61 Å"], "cell_moment_muB": {"r²SCAN+rVV10": 0.0, "HSE06+D3(BJ)": 2.0, "rev-vdW-DF2": 0.0, "RPBE+D3(0)": 0.0}, "largest_opposed_moments_in_the_atoms'_spheres_muB": {"HSE06+D3(BJ)": [0.74, -0.55]}, "gap_between_the_cells_levels_at_Γ_eV": {"r²SCAN+rVV10": 0.37, "HSE06+D3(BJ)": 0.7}, "energy_of_deforming_the_sheet_alone_eV": 5.43}, "path": {"about": "In r²SCAN+rVV10 on the quicker settings and the coarser mesh, with the smearing's entropy. Here energies count from the first image, in which the gas is already near the sheet, at about -0.04 eV from the free gas. The images include the saddles that were climbed. The others are only roughly relaxed, on springs, and can lie a few per cent over those. Of two humps that mirror each other only one was climbed. ", "images_height_A": [4.62, 4.09, 3.55, 3.04, 2.51, 2.05, 1.76, 1.65, 1.2, 0.73, 0.25, -0.19, -0.66, -1.24, -1.43, -1.89, -2.34, -2.75, -3.07, -3.6, -4.08, -4.58], "images_eV": [0.0, -0.02, -0.03, 0.03, 0.29, 1.01, 2.14, 3.19, 3.93, 4.76, 5.7, 6.46, 7.0, 7.27, 7.05, 6.28, 5.2, 3.67, 1.53, 0.3, 0.03, -0.01], "saddles": [{"height_A": -1.24, "eV": 7.27}], "other_paths_tops_eV": [8.25]}, "structures": {"about": "Cartesian positions in Å, from r²SCAN+rVV10, of the guest and then of 24 of the sheet's atoms about its way.", "cell": [[14.29, 8.25, 0.0], [-14.29, 8.25, 0.0], [0.0, 0.0, 17.0]], "empty": ["Mo 2.29 -0.49 -0.14", "S 3.83 -1.37 1.50", "S 3.97 -1.36 -1.61", "S -3.85 1.39 1.54", "S -3.96 1.39 -1.58", "Mo -0.71 -0.41 -0.17", "S 0.77 -1.40 -1.71", "Mo -2.32 2.27 -0.09", "S -0.83 1.37 -1.71", "S -2.33 4.05 1.52", "S -2.41 4.12 -1.60", "Mo 0.72 2.23 -0.14", "S 2.14 1.23 1.49", "S 2.38 1.37 -1.64", "S 0.73 4.00 1.50", "S 0.81 4.12 -1.61", "Mo 3.91 2.26 0.03", "Mo -2.32 -3.16 -0.01", "S -0.73 -4.03 1.54", "S -0.78 -4.13 -1.58", "Mo 0.81 -3.15 -0.09", "Mo -3.90 -0.43 -0.01", "S -2.17 -1.25 1.49", "S -2.34 -1.35 -1.62"], "well_before_the_top": ["Ne -0.85 1.47 3.49", "Mo 2.29 -0.49 -0.14", "S 3.83 -1.36 1.50", "S 3.97 -1.36 -1.61", "S -3.85 1.39 1.53", "S -3.97 1.39 -1.58", "Mo -0.71 -0.41 -0.17", "S 0.77 -1.40 -1.71", "Mo -2.32 2.27 -0.09", "S -0.83 1.37 -1.71", "S -2.33 4.05 1.52", "S -2.41 4.12 -1.60", "Mo 0.72 2.23 -0.14", "S 2.13 1.23 1.49", "S 2.38 1.37 -1.64", "S 0.73 4.00 1.50", "S 0.81 4.12 -1.61", "Mo 3.91 2.26 0.03", "Mo -2.32 -3.16 -0.01", "S -0.73 -4.03 1.54", "S -0.78 -4.13 -1.58", "Mo 0.81 -3.15 -0.09", "Mo -3.90 -0.43 -0.01", "S -2.17 -1.25 1.49", "S -2.34 -1.35 -1.62"], "top_of_the_path": ["Ne -0.63 0.23 -1.41", "Mo 2.33 -0.63 -0.26", "S 3.79 -1.42 1.45", "S 4.05 -1.42 -1.68", "S -3.65 1.46 1.37", "S -3.88 1.35 -1.65", "Mo -0.49 -1.49 0.31", "S 0.90 -1.69 -1.73", "Mo -2.26 2.60 -0.36", "S -0.87 2.41 -2.29", "S -2.29 4.14 1.45", "S -2.50 4.49 -1.68", "Mo 0.60 2.55 -0.42", "S 1.86 1.22 1.23", "S 2.27 1.34 -1.76", "S 0.68 4.07 1.41", "S 0.87 4.46 -1.71", "Mo 3.81 2.22 -0.05", "Mo -2.51 -3.33 0.12", "S -0.62 -3.75 1.59", "S -0.86 -4.24 -1.54", "Mo 1.00 -3.41 -0.19", "Mo -3.92 -0.48 0.01", "S -2.45 -1.41 1.68", "S -2.34 -1.57 -1.39"]}, "run_times": ["r²SCAN+rVV10 relaxations of the perfect sheet's unit in VASP, at eight lattice constants (3 atoms): 1,317 s on 8 vCPUs (AMD EPYC).", "r²SCAN+rVV10 relaxation in VASP, with any trials of other spin states, 5 runs (79 to 80 atoms): 598 to 1,468 s each on 32 vCPUs (AMD EPYC, Intel Xeon).", "a search for resting places and paths, by the learned potential PET-MAD-S 1.6 (80 atoms): 1,695 s on 8 vCPUs (AMD EPYC).", "r²SCAN+rVV10 relaxation of one image across its path, in VASP, 41 runs (80 atoms): 398 to 2,397 s each on 16 vCPUs (AMD EPYC, Intel Xeon).", "r²SCAN+rVV10 search for a saddle in VASP, with the guest's vibrations and any trials of other spin states there, 2 runs (80 atoms): 5,363 to 7,454 s each on 32 vCPUs (AMD EPYC).", "single points in VASP, with any trials of other spin states, by r²SCAN+rVV10, rev-vdW-DF2, RPBE+D3(0), 3 runs (79 to 80 atoms): 4,325 to 7,704 s each on 16 vCPUs (AMD EPYC).", "single points in VASP, with any trials of other spin states, by r²SCAN+rVV10, HSE06+D3(BJ), 3 runs (79 to 80 atoms): 2,679 to 19,979 s each on 32 vCPUs (AMD EPYC, Intel Xeon).", "single points in VASP, with any trials of other spin states, by r²SCAN+rVV10 (79 atoms): 3,750 s on 16 vCPUs (AMD EPYC).", "single points in VASP, with any trials of other spin states, by r²SCAN+rVV10, rev-vdW-DF2, RPBE+D3(0) (1 atoms): 279 s on 8 vCPUs (Intel Xeon).", "single points in VASP, with any trials of other spin states, by r²SCAN+rVV10, HSE06+D3(BJ) (1 atoms): 217 s on 8 vCPUs (AMD EPYC).", "single points in VASP, with any trials of other spin states, by r²SCAN+rVV10 (1 atoms): 58 s on 8 vCPUs (AMD EPYC)."]}